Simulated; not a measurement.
{"formula": "Ca2H3Br", "space_group": "P-3m1", "property": "lattice thermal conductivity", "of": {"temperature_K": 300}, "method": {"name": "the phonons' Boltzmann equation with three-phonon, four-phonon and isotope scattering, and wave-like tunnelling between branches, on forces from r²SCAN", "program": "The DFT code, and phono3py 4.13, with our own scripts for the force constants, the four-phonon rates and the isotopes' scattering", "known_error": "In our test of r²SCAN near 300 K on 7 crystals with such strongly damped phonons, it was typically a factor of 1.4 from the measured value, and mostly too low. None of those was a metal or a magnet, or held hydrogen. Our first tests had four-phonon rates from the quartic constants alone. With this record's method, on r²SCAN's or r²SCAN+rVV10's forces from the DFT code, 68 crystals' conductivities near 300 K lay a median of 12% above their measured values, and missed them by a factor of 1.3 on average. Most of those have no molecular ion."}, "notes": ["The crystal is taken as perfectly ordered, and any mixing of its elements on one kind of site, as in a solid solution, would usually lower the conductivity, and greatly if their masses differ widely.", "The conductivity is a mean over directions, for the perfect lattice as it is at 0 K, whether or not that survives to this temperature.", "The force constants were fitted to the forces in 124 randomly displaced supercells, with Born charges found by perturbation theory with r²SCAN.", "The strongest bonds set the cubic forces' share, which says little of a loosely held atom.", "The carriers' medians are weighted by the heat that each mode carries, and that of the free path needn't be the product of the other two. These medians follow whichever modes still carry the heat, so more scattering can raise them.", "Branches are counted from the lowest at each wavevector.", "The phonons' mesh has 2,025 wavevectors, and a listed mode's share of the heat is that of all its equivalent wavevectors together. The modes nearest Γ also stand for the longer waves that the mesh misses, so their shares, and those of the lowest frequencies, depend on the mesh. The four-phonon rates are sampled at random, so the lifetime and share of a mode that is scattered mostly that way can be far off.", "Tunnelling between branches is in the conductivity, and is left out of the shares of the heat and of the medians.", "Hydrogen's zero-point motion is large, and its effect on the force constants is left out. In our test, r²SCAN gave LiH 1.5 times its measured conductivity, and NaH 3 times a pressed pellet's.", "Wavevectors q are in the reciprocal axes of the conventional cell.", "The remaining notes are on the crystal's structure and ground state.", "The gap in r²SCAN is typically 20 to 30% too narrow, by our tests."], "caution": "Some of these results are doubtful; see the notes after them.", "values": {"conductivity_W_per_m_K": 1.9, "conductivity_by_axis_W_per_m_K": {"a": 2.1, "b": 2.1, "c": 1.6}, "isotopically_pure_conductivity_W_per_m_K": 1.9, "conductivity_in_100_nm_grains_W_per_m_K": 1.7, "conductivity_by_axis_within_one_100_nm_grain_W_per_m_K": {"a": 1.9, "b": 1.9, "c": 1.3}, "frequency_below_which_heat_is_carried_in_100_nm_grains_cm-1": {"50%": 83, "90%": 243}, "percent_of_heat_by_the_lowest_three_branches_in_100_nm_grains": 63, "lattice_thermal_diffusivity_mm2_per_s": 1.1, "isochoric_heat_capacity_MJ_per_m3_K": 1.74, "heat_carriers": {"median_free_path_nm": 5.7, "median_speed_km_per_s": 2.7, "median_lifetime_ps": 2.7, "percent_of_heat_capacity_that_carries_half_the_heat": 3.6}, "frequency_below_which_heat_is_carried_cm-1": {"50%": 78, "90%": 233}, "percent_of_heat_by_frequency_cm-1": {"0 to 100": 66, "100 to 200": 22, "200 to 300": 3, "300 to 400": 0, "400 to 500": 0, "500 to 600": 3, "over 600": 4}, "percent_of_heat_by_branch": {"1": 17, "2": 25, "3": 23, "4": 5, "5": 6, "6": 3, "7 to 18": 21}, "modes_that_carry_the_most_heat": [{"branch": 3, "at": "q = (1/15, 0, 0)", "equivalent_wavevectors": 6, "frequency_cm-1": 35, "speed_km_per_s": 5.1, "lifetime_ps": 7.1, "percent_of_heat": 3.0}, {"branch": 3, "at": "q = (0, 0, 1/9)", "equivalent_wavevectors": 2, "frequency_cm-1": 29, "speed_km_per_s": 5.3, "lifetime_ps": 17, "percent_of_heat": 2.2}, {"branch": 2, "at": "q = (1/15, 0, 1/9)", "equivalent_wavevectors": 6, "frequency_cm-1": 28, "speed_km_per_s": 3.3, "lifetime_ps": 15, "percent_of_heat": 2.1}, {"branch": 2, "at": "q = (1/15, 0, 0)", "equivalent_wavevectors": 6, "frequency_cm-1": 21, "speed_km_per_s": 3.2, "lifetime_ps": 13, "percent_of_heat": 2.1}, {"branch": 3, "at": "q = (0, 1/15, 1/9)", "equivalent_wavevectors": 6, "frequency_cm-1": 41, "speed_km_per_s": 4.6, "lifetime_ps": 6.9, "percent_of_heat": 1.9}, {"branch": 2, "at": "q = (0, 1/15, 1/9)", "equivalent_wavevectors": 6, "frequency_cm-1": 30, "speed_km_per_s": 3.4, "lifetime_ps": 9.6, "percent_of_heat": 1.4}, {"branch": 3, "at": "q = (1/15, 0, 1/9)", "equivalent_wavevectors": 6, "frequency_cm-1": 46, "speed_km_per_s": 5.0, "lifetime_ps": 4.0, "percent_of_heat": 1.3}, {"branch": 3, "at": "q = (1/15, 1/15, 1/9)", "equivalent_wavevectors": 12, "frequency_cm-1": 62, "speed_km_per_s": 4.1, "lifetime_ps": 3.4, "percent_of_heat": 1.2}], "heat_capacity_weighted_anharmonic_linewidth_percent_of_frequency": 6.1, "that_linewidth_without_four_phonon_scattering_percent": 3.6, "cubic_forces_at_classical_thermal_displacements_percent_of_harmonic": 18, "four_phonon_percent_of_heat_carrying_phonons_scattering": 25, "tunnelling_percent_of_conductivity": 15}, "structure": {"cell": {"a": 3.894, "c": 6.855}, "sites": [["Ca", "2d", "1/3", "2/3", 0.185], ["H", "1a", 0, 0, 0], ["H", "2d", "1/3", "2/3", 0.8512], ["Br", "1b", 0, 0, 0.5]], "relaxed_in": "r²SCAN", "starting_structure": "a calculated one from the Materials Project"}, "ground_state": {"method": "r²SCAN", "program": "dft", "energy_above_hull_meV_per_atom": 14, "magnetic_order": "none"}, "notes_on_the_results": {"notes": ["The isotopes' scattering is by Tamura's formula, with each atom's density of modes from our own sum over 55,555 wavevectors, in place of phono3py's widths.", "The four-phonon rates are our own sum of the golden rule. Beside the quartic constants, their amplitude has the cubic ones in second order, which cancel much of the quartic term where stiff bonds swing. Here four-phonon scattering still gives much of the mean linewidth. Small errors in the fitted constants can spoil that cancellation, so the linewidth may be too high, and the conductivity too low.", "Resonances, which the three-phonon rates already count, are subtracted from the four-phonon ones, and a rate that then falls below zero is set to zero.", "The conductivity would be 39% higher without four-phonon scattering, and 1% lower in the relaxation-time approximation.", "Our own correction for the longest sound waves, which phono3py's mesh samples poorly, gives 7% of the conductivity.", "The grains' walls are taken to scatter every phonon. The conductivity in grains includes 0.28 W/(m K) of tunnelling, which was calculated again with the walls' scattering added to the modes' widths. The values by axis within one grain include tunnelling.", "Tunnelling isn't calculated again for the mean values without four-phonon scattering and with one isotope of each element, but is held at 0.28 W/(m K).", "By the fitted force constants, the lowest optical mode at Γ is 102 cm⁻¹, moving the atoms mostly perpendicular to c, with 51% of its kinetic energy on Br and 48% on Ca; and the lowest mode of the waves that double the cell, at A, is 64 cm⁻¹, moving the atoms mostly perpendicular to c, with 94% of its kinetic energy on Br. A mode can be low because its atoms are heavy, so these shares needn't show which atom is held most loosely.", "At 300 K its phonons are strongly damped. Heat then also shifts their frequencies, which is left out, and can change the value by a third or more.", "A separate calculation of its harmonic spectrum, by frozen waves, found no imaginary mode at its own wavevectors."]}, "run_times": {"this_property": ["Drawing of randomly displaced supercells: 1 s on 4 vCPUs (AMD EPYC).", "r²SCAN single point, 128 runs: from 4 s (18 atoms, 2×2×2 k-mesh) to 12 s (30 atoms, 15 k-points) on 4 vCPUs (AMD EPYC), summing to 15 min.", "r²SCAN DFPT permittivity and Born charges with their ground state (6 atoms, 196 k-points, further k-points of its own for the field's response): 20 s on 4 vCPUs (AMD EPYC).", "phono3py and our own script, phonon Boltzmann transport with three-phonon scattering and randomly sampled four-phonon processes, after a fit of force constants to given forces (6 atoms, 2,025 three-phonon q-points): 12 min on 16 vCPUs (AMD EPYC).", "Together these used 4.3 vCPU-hours."]}}